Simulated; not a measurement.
{"formula": "HgP2", "space_group": "P2_1/c", "property": "band gap under pressure", "method": {"name": "r²SCAN, from cells of slightly less and more volume with the shape and atoms relaxed, at 0 K", "program": "dft", "known_error": "In our tests of r²SCAN on nine mostly stiff crystals without moments, the gap's dE/d ln V was on average 1.0 eV from the measured one and its dE/dP 7 meV per GPa, though a soft crystal's error per GPa can be many times that."}, "notes": ["The slopes leave out spin–orbit coupling, which can change them."], "caution": "The crystal's structure or ground state is in some doubt; see the notes after the results.", "structure": {"cell": {"a": 9.467, "b": 7.582, "c": 7.933, "beta": 102.1}, "sites": [["Hg", "4e", 0.0761, 0.2426, 0.3915], ["Hg", "4e", 0.4051, 0.5954, 0.2295], ["P", "4e", 0.0945, 0.7451, 0.9001], ["P", "4e", 0.2356, 0.5227, 0.4477], ["P", "4e", 0.2437, 0.5221, 0.9217], ["P", "4e", 0.3617, 0.5694, 0.7127]], "relaxed_in": "r²SCAN", "starting_structure": "a guess, made by putting other elements into another crystal's structure, and relaxing or resizing it with learned potentials"}, "values": {"gap_slope_with_pressure_meV_per_GPa": 45.3, "gap_slope_with_log_volume_eV": -2.74, "least_direct_gap_slope_with_log_volume_eV": -1.67, "hydrostatic_bulk_modulus_GPa": 60.5}, "ground_state": {"method": "r²SCAN", "program": "dft", "energy_above_hull_meV_per_atom": 16, "band_gap_eV": 0.28, "band_gap_with_spin_orbit_eV": 0.29, "magnetic_order": "none"}, "notes_on_the_results": {"notes": ["With 1% less and more volume (steps of 0.01 in ln V), and the shape and atoms relaxed, the pressure changes by +0.62 and −0.59 GPa, which is a bulk modulus of 60.5 GPa. Each 1% of volume changes a by 0.21%, b by 0.38% and c by 0.41%, and the angles too.", "The r²SCAN gap changes by +27 meV when squeezed and by −27 meV when stretched, so dE/d ln V is −2.74 eV and dE/dP is 45.3 meV per GPa.", "The least direct gap changes by +16 meV when squeezed and by −17 meV when stretched, so its dE/d ln V is −1.67 eV and its dE/dP is 27.6 meV per GPa.", "The remaining notes are on the crystal's structure and ground state.", "The crystal lies 16 meV per atom above another structure of this formula, one built by analogy with a form of CdP₂, in space group Pna2_1.", "In r²SCAN, a gap as narrow as this crystal's is often half the real one, or less."]}, "run_times": {"this_property": ["r²SCAN relaxation in a fixed cell, 7 runs (24 atoms, 72 k-points): from 20 s (1 step) to 49 s (5 steps) on 16 vCPUs, summing to 3.9 min.", "r²SCAN single point with band energies, 3 runs (24 atoms, 40 k-points, bands at 99 k-points): 28 to 56 s each on 16 vCPUs, summing to 1.9 min.", "Together these used 94 vCPU-minutes."]}}